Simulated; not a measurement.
{"formula": "SrFe2As2", "space_group": "I4/mmm", "property": "the optical frequencies, with the atoms that move in each", "method": {"name": "lattice dynamics at Γ, starting from the crystal as relaxed in r²SCAN+D3", "program": "our DFT code", "run_in": "r²SCAN+D3", "as_run": ["Our DFT code calculated the vibrations at Γ from displacements in r²SCAN+D3, for the relaxed crystal, in its magnetic order and averaged over that order's domains."], "in_general": "The harmonic frequencies at the zone centre of the primitive cell are calculated in the ground state's own method and magnetic order, for a metal or an insulator. They leave out the longitudinal shift, anharmonicity and the rest of the zone, so they can't show that a crystal is stable. Against 15 or more crystals' measurements, r²SCAN's and HSE06's highest frequency was typically 2 or 3% off, more if soft. Our DFT code gives the force constants, or VASP the forces on displaced atoms, from which our own scripts take them. The scripts impose the crystal's symmetry and the acoustic sum rule, and find the modes."}, "notes": ["Our DFT code calculated the vibrations at Γ from displacements in r²SCAN+D3, for the relaxed crystal, in its magnetic order and averaged over that order's domains."], "structure": {"cell": {"a": 3.948, "c": 12.531}, "sites": [["Sr", "2a", 0, 0, 0], ["Fe", "4d", 0, 0.5, 0.25], ["As", "4e", 0, 0, 0.362]], "relaxed_in": "r²SCAN+D3", "starting_structure": "a measured one from the Crystallography Open Database"}, "values": {"lowest_optical_vibration_at_Γ_in_cm⁻¹": 102, "highest_vibration_at_Γ_without_the_longitudinal_shift_in_cm⁻¹": 264}, "notes_on_the_results": {"notes": ["Optical vibrations at Γ in cm⁻¹, each with the element that has the largest share of its kinetic energy: 102 (×2, 74% Sr), 109 (75% Sr), 113 (×2, 68% As), 196 (100% As), 208 (100% Fe), 242 (×2, 53% Fe), 258 (61% Fe), 264 (×2, 68% Fe).", "Each element's frequency in cm⁻¹, if one of its atoms moved in every primitive cell, all in step, with the other atoms held, as a root mean square over sites and directions: Sr 92, Fe 205 and As 176. That leaves out the forces between an atom and its own copies, the nearest 3.9 Å away, so an atom that moved alone could be far faster. The root mean square of all the frequencies at Γ, with the three acoustic ones as zero, is 176 cm⁻¹."]}, "run_times": {"this_calculation": ["Our DFT code, r²SCAN+D3 finite-difference Γ-point phonons with their ground state (10 atoms, 504 k-points, spin-polarised): 11 min on 16 vCPUs (AMD EPYC)."]}}